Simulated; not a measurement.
{"formula": "TiFe2Ir", "space_group": "F-43m", "property": "magnetic ground state among collinear orders", "method": {"name": "r²SCAN", "program": "dft", "known_error": "On metals of V to Ni other than oxides and halides in our tests, it told rightly whether a magnet has a net moment or is an antiferromagnet in 82 of 96, made strong magnets' net moments 14% too large on average, and gave moments to 13 of 22 that have no magnetic order. Its competing phases and elements may have used any of our builds. Put on one zero, their energies agreed within 0.13 meV per atom in nine of ten, but about one magnetic run in fifty ended in another state."}, "notes": ["The moments are spins alone, and a site's is that within a sphere whose radius is about 0.4 of its atom's shortest bond.", "A label such as Fe1 counts that element's sites, in the structure's order.", "The values with spin–orbit coupling rest on a further run, with no atom moved and the spins started along c. All the others leave it out.", "Moments that are too large can reverse the polarisation's sign, as they do in iron.", "r²SCAN puts the magnetic metals Cr, Fe and Co too low in energy beside many of their compounds, so one that has been made can seem unstable, most of all where that element is among its competing phases.", "In our tests r²SCAN made most magnetic metals' net moments too large, a few by over half. A weak moment can be several times too large, and even a large one may not be real."], "caution": "Some of these results are doubtful; see the notes after them.", "values": {"magnetic_order": "ferromagnetic", "kind_of_order_is_decided_in_this_method": true, "net_moment_μB_per_formula_unit": 5.0, "magnetisation_T": 1.09, "site_moments_μB": {"Ti": -0.48, "Fe1": 3.14, "Fe2": 2.31, "Ir": 0.5}, "spin_polarisation_at_fermi_level_percent": -3, "with_spin_orbit": {"sizes_of_spin_moments_μB": {"Ti": 0.47, "Fe": {"from": 2.32, "to": 3.14}, "Ir": 0.49}, "net_spin_moment_μB_per_formula_unit": 5.02}, "without_it_on_the_same_k_points": {"sizes_of_spin_moments_μB": {"Ti": 0.48, "Fe": {"from": 2.32, "to": 3.14}, "Ir": 0.51}, "net_spin_moment_μB_per_formula_unit": 5.01}, "list_of_orders": [{"order": "parallel spins", "energy_meV_per_magnetic_atom": 0}, {"order": "spins opposed in 1/4 of the Fe1–Fe2 pairs at 2.59 Å, half of the Fe2–Fe2 pairs at 4.23 Å and 7/12 of the Fe1–Fe2 pairs at 4.96 Å", "energy_meV_per_magnetic_atom": 195}, {"order": "spins opposed in 1/4 of the Fe1–Fe2 pairs at 2.59 Å, half of the Fe2–Fe2 pairs at 4.23 Å and 3/4 of the Fe1–Fe2 pairs at 4.96 Å", "energy_meV_per_magnetic_atom": 209}, {"order": "spins opposed in all of the Fe1–Fe2 pairs at 2.59 Å, none of the Fe2–Fe2 pairs at 4.23 Å and all of the Fe1–Fe2 pairs at 4.96 Å", "energy_meV_per_magnetic_atom": 519}]}, "structure": {"cell": {"a": 5.983}, "sites": [["Ti", "4a", 0, 0, 0], ["Fe", "4b", 0.5, 0.5, 0.5], ["Fe", "4c", 0.25, 0.25, 0.25], ["Ir", "4d", 0.75, 0.75, 0.75]], "relaxed_in": "r²SCAN", "starting_structure": "a calculated one from the Open Quantum Materials Database"}, "ground_state": {"method": "r²SCAN", "program": "dft", "energy_above_hull_meV_per_atom": 51}, "notes_on_the_results": {"notes": ["By their coarse meshes of k-points, the list's energies can be several meV off.", "The polarisation is averaged over about 0.1 eV, and is negative since it favours the minority spin.", "The opposed moments on Ti are too small to count in the order's name, and over 0.5 μB they would make it ferrimagnetic.", "This is the lowest state found from 15 collinear starts. The list's distances and energies, per Fe, are from rougher runs with fewer k-points, on the structure relaxed from parallel spins. With the two compared states relaxed and with the full k-points, the best other state (spins opposed in 1/4 of the Fe1–Fe2 pairs at 2.59 Å, half of Fe2–Fe2 at 4.23 Å and 3/4 of Fe1–Fe2 at 4.96 Å) lies 197 meV per Fe higher. The list leaves out further states, from +319 up."]}}